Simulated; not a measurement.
{"formula": "Mn2RuIr9", "space_group": "P4/mmm", "property": "magnetocrystalline anisotropy and orbital moments", "method": {"name": "r²SCAN with spin–orbit coupling, in the projected form, by second variation, summed by tetrahedra", "program": "dft", "known_error": "On 20 ferromagnetic metals in our tests, given their measured structures and orders, it had the measured easy direction for 16 and the anisotropy constant within a factor of two for 10, but another order can reverse its sign. r²SCAN has no unique form for spins that can tilt. On 60 random magnets with small cells, in the DFT code but with smearing, older PAW data and coarser k-meshes, the spin–orbit part in its multicollinear form, which we trust less, differed from the projected form's by a median of 21%, and had the other sign for 6. In the projected form, second variation came within 10% of self-consistent runs for 56 of the 58 of those that had both."}, "notes": ["In the calculated order, spins are opposed in all of the Mn–Mn pairs at 3.78 Å and in none at 3.82 Å. The real crystal's pattern can be another.", "With so heavy an element, second variation can be a third off a self-consistent result.", "The anisotropy is for 0 K, and includes the dipolar energy. We haven't tested the orbital moments against measurements.", "An element's sites are numbered as they come in the structure.", "The remaining notes are on the crystal's structure and ground state.", "r²SCAN can give a metal moments that are too large, or that the real one lacks, and can choose the wrong order."], "values": {"anisotropy_constant_MJ_per_m3": -7.07, "anisotropy_energy_meV_per_magnetic_atom": -3.7, "easy_plane_at_right_angles_to": "c", "direction_is_clear_of_the_k_point_error": true, "orbital_moments_μB": {"spins along c": {"Mn": 0.075, "Ir3": 0.079, "Ir4": 0.03}, "spins along a": {"Mn": 0.087, "Ir3": 0.056, "Ir4": 0.046}}}, "structure": {"cell": {"a": 3.819, "c": 11.497}, "sites": [["Mn", "2g", 0, 0, 0.3354], ["Ru", "1a", 0, 0, 0], ["Ir", "1c", 0.5, 0.5, 0], ["Ir", "2e", 0, 0.5, 0.5], ["Ir", "2h", 0.5, 0.5, 0.333], ["Ir", "4i", 0, 0.5, 0.165]], "relaxed_in": "r²SCAN", "starting_structure": "a calculated one from the Alexandria database"}, "ground_state": {"method": "r²SCAN", "program": "dft", "energy_above_hull_meV_per_atom": 4, "magnetic_order": "antiferromagnetic"}, "notes_on_the_results": {"notes": ["Spin–orbit coupling is added to the collinear state by second variation. In r²SCAN the spin moments within atomic spheres are Mn ±3.46, Ir3 ±0.09, Ir4 ±0.10 μB.", "The spins lie in the plane at right angles to c. Along c they cost 3.70 meV per magnetic atom more, so K = −7.07 MJ/m³, to within about 0.19 from the k-points and how they are summed.", "In meV per magnetic atom, the energy along a less that along c is made of −3.65 from spin–orbit coupling in second variation with smearing, +0.02 from removing the smearing and −0.07 from the dipolar fields between the atoms (without a sample's shape). Half the change in each element's spin–orbit energy is Mn +0.09, Ru +0.28, Ir −2.82. That splits what two elements cause together equally between them, and would add up to the first part if second order were exact.", "Orbital moments are means over a site's atoms, projected on orthogonalised (Löwdin) atomic orbitals, in second variation, and positive where parallel to the atom's spin.", "The dipolar part is summed over the spin density of the run without spin–orbit coupling. It leaves out each atom's field on itself, taking an atom to be all the points that lie nearest to it.", "In its projected form, r²SCAN sees the spin density only along the direction that is being tested, so a tilt of the spins away from that direction has no exchange field.", "The finest k-mesh has 7,776 points. The directions' energies are summed on it by tetrahedra, which have no smearing but converge more slowly with the k-mesh. The density, the spin and orbital moments and the elements' shares have a Gaussian smearing of 0.1 eV. The PAW data and the cutoff, of 627 eV, are the defaults of the DFT code."]}, "run_times": {"this_property": ["r²SCAN single point (12 atoms, 288 k-points, spin-polarised): 53 s on 8 vCPUs (Intel Xeon).", "NumPy and SciPy, dipolar sum over the spin density: 8 s on 8 vCPUs (Intel Xeon).", "r²SCAN single point with force-theorem magnetic anisotropy, continued from the converged state, 2 runs (12 atoms, 288 k-points, spin-polarised): 11 min (2,304-point k-mesh for the non-self-consistent bands) and 25 min (7,776-point k-mesh for the non-self-consistent bands) on 8 vCPUs (Intel Xeon).", "Together these used 4.9 vCPU-hours."]}}